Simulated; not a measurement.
{"formula": "AgGaS2", "space_group": "Pmn2_1", "property": "elastic stiffness", "method": {"name": "r²SCAN, from the stresses under small strains with the atoms relaxed, at 0 K", "program": "dft", "known_error": "In our tests of r²SCAN on semiconductors and insulators without moments, the bulk modulus was typically 6% from the measured one (167 crystals), and the shear modulus 4%, mostly too high (57). The strained cells have tetrahedra with Blöchl's correction."}, "notes": ["The remaining notes are on the crystal's structure and ground state.", "r²SCAN puts Cu's and Ag's filled d levels too high, so such a compound's gap is typically 0.6 to 1.1 eV too narrow, and can close."], "caution": "Some of these results are doubtful; see the notes after them.", "values": {"bulk_modulus_GPa": null, "shear_modulus_GPa": null, "young_modulus_GPa": null, "poisson_ratio": null, "elastically_stable": null, "elastic_constants_GPa": null, "density_g_per_cm3": 4.6}, "measured": ["Measured on AgGaS2 (chalcopyrite, I-42d): density 4.72 g/cm³ (X-ray).", "Measured on AgGaS2 (I-42d): density 4.58 g/cm³.", "Measured on AgGaS2 (I-42d): density 4.702 g/cm³ (298 K)."], "structure": {"cell": {"a": 3.853, "b": 8.062, "c": 5.617}, "sites": [["Ag", "2a", 0, 0.1358, 0], ["Ga", "2a", 0, 0.6283, 0.0201], ["S", "2a", 0, 0.3952, 0.2711], ["S", "2a", 0, 0.8617, 0.2102]], "relaxed_in": "r²SCAN", "starting_structure": "a calculated one from the Alexandria database"}, "ground_state": {"method": "r²SCAN", "program": "dft", "energy_above_hull_meV_per_atom": 109, "magnetic_order": "none"}, "notes_on_the_results": {"notes": ["A strain of about 1% moves atoms by up to 0.26 Å, too far for the stresses to be taken as linear in it, so there are no reliable elastic constants. The crystal is very soft along that motion, or unstable. Atoms of the site Ag move furthest, one of them roughly along a, under the strain ε₃ = −1%, ε₆ = +1.5% (x along a and y in the plane of a and b).", "A linear fit to the stresses all the same gives, in GPa, C₁₁ = 79.6, C₁₂ = 33.3, C₁₃ = 42.1, C₂₂ = 97.8, C₂₃ = 50.2, C₃₃ = 65.2, C₄₄ = 20.8, C₅₅ = 25.5, C₆₆ = −3.1 (atoms relaxed under strains of about 1%, x along a and y in the plane of a and b). By those the crystal would be mechanically unstable, but such a fit can't show that it is. These numbers may be far off, and don't count as results.", "The remaining notes are on the crystal's structure and ground state.", "The crystal lies 109 meV per atom above another structure of this formula, one from the Materials Project in space group I-42d."]}, "run_times": {"this_property": ["r²SCAN relaxation in a fixed cell for the elastic constants, 6 runs (8 atoms, 1,944 k-points): from 62 s (6 steps) to 2.8 min (17 steps) on 16 vCPUs (AMD EPYC), summing to 8.5 min."]}}